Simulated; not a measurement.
{"formula": "LaAu8Bi3", "space_group": "R3m", "property": "electric field gradients and quadrupole couplings", "method": {"name": "r²SCAN", "program": "dft", "known_error": "These runs use's own PAW data, which differ from the ground state's."}, "notes": ["Spin–orbit coupling is left out, which can move the gradients at and beside Au and Bi. In our tests it moved some heavy elements' by next to nothing, and Bi's in Bi₂Se₃ by over half."], "caution": "Some of these results are doubtful; see the notes after them.", "structure": {"cell": {"a": 5.685, "c": 28.14}, "sites": [["La", "3a", 0, 0, 0], ["Au", "3a", 0, 0, 0.1875], ["Au", "3a", 0, 0, 0.687], ["Au", "9b", 0.1661, 0.8339, 0.2712], ["Au", "9b", 0.1674, 0.8326, 0.7702], ["Bi", "3a", 0, 0, 0.3799], ["Bi", "3a", 0, 0, 0.5025], ["Bi", "3a", 0, 0, 0.8712]], "relaxed_in": "r²SCAN", "starting_structure": "a calculated one from the Alexandria database"}, "values": {"sites": {"La": {"Vzz_1e21_V_per_m2": -1.95, "asymmetry": 0.0, "isotope": "139La", "quadrupole_coupling_size_MHz": 9.72, "highest_NQR_line_MHz": 2.08}, "Au1": {"Vzz_1e21_V_per_m2": -21.7, "asymmetry": 0.0, "isotope": "197Au", "quadrupole_coupling_size_MHz": 287, "highest_NQR_line_MHz": 143}, "Au2": {"Vzz_1e21_V_per_m2": -25.2, "asymmetry": 0.0, "isotope": "197Au", "quadrupole_coupling_size_MHz": 333, "highest_NQR_line_MHz": 167}, "Au3": {"Vzz_1e21_V_per_m2": -22.8, "asymmetry": 0.38, "isotope": "197Au", "quadrupole_coupling_size_MHz": 302, "highest_NQR_line_MHz": 154}, "Au4": {"Vzz_1e21_V_per_m2": -24.2, "asymmetry": 0.31, "isotope": "197Au", "quadrupole_coupling_size_MHz": 320, "highest_NQR_line_MHz": 163}, "Bi1": {"Vzz_1e21_V_per_m2": 35.1, "asymmetry": 0.0, "Vzz_axis": "along c (towards a neighbouring Bi)", "isotope": "209Bi", "quadrupole_coupling_size_MHz": 358, "highest_NQR_line_MHz": 59.7}, "Bi2": {"Vzz_1e21_V_per_m2": -2.97, "asymmetry": 0.0, "Vzz_axis": "along c (towards a neighbouring Bi)", "isotope": "209Bi", "quadrupole_coupling_size_MHz": 30.3, "highest_NQR_line_MHz": 5.06}, "Bi3": {"Vzz_1e21_V_per_m2": -38.0, "asymmetry": 0.0, "Vzz_axis": "along c (towards a neighbouring La)", "isotope": "209Bi", "quadrupole_coupling_size_MHz": 388, "highest_NQR_line_MHz": 64.6}}}, "ground_state": {"method": "r²SCAN", "program": "dft", "energy_above_hull_meV_per_atom": 51, "magnetic_order": "none"}, "notes_on_the_results": {"notes": ["The gradients are for atoms at rest. Vzz is the tensor's principal value of largest size. A coupling is the size of eQVzz/h, for the isotope's tabulated quadrupole moment Q (Stone, IAEA, INDC(NDS)-0833, 2021, and for Bi arXiv:2503.19488). A site's number counts its element's sites in the structure's order.", "At Bi2, a coarser mesh of k-points changes the gradient by 13%.", "By Löwdin's projections in the DFT code, Bi1's p orbital along the axis of Vzz holds 1.02 electrons, and the two across it 1.19 each on average; Bi2's p orbital along the axis of Vzz holds 1.06 electrons, and the two across it 1.04 each on average; Bi3's p orbital along the axis of Vzz holds 1.25 electrons, and the two across it 1.05 each on average. These counts move charge from anions to cations, so they compare only between sites with like neighbours, and to about 0.03 electron. In our tests an imbalance of under 0.2 electron followed the gradient poorly.", "The gradient at Au1, Au2, Au3 and Au4 is less sure than the known error says. Those of linear gold(I) were 11 to 38% too small, and those of square-planar gold(III) up to 1.9 mm/s off, most of all where the measured one is near zero.", "At La, Au1, Au2, Au3 and Au4, a coarser mesh of k-points may change the gradient by up to a quarter, or by 0.04 × 10²¹ V/m² where it is small.", "The remaining notes are on the crystal's structure and ground state.", "Spin–orbit coupling takes the ground state's density of states at the Fermi level from 0.23 to 0.30 per eV per atom."]}, "run_times": {"this_property": ["r²SCAN single point with electric field gradients (12 atoms, 864 k-points): 1.7 min on 4 vCPUs (Intel Xeon).", "r²SCAN single point with electric field gradients on a coarser k-mesh as a check (12 atoms, 392 k-points): 89 s on 4 vCPUs (Intel Xeon).", "r²SCAN single point (12 atoms, 392 k-points): 58 s on 4 vCPUs (AMD EPYC).", "Together these used 17 vCPU-minutes."]}}